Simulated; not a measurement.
{"formula": "SrNiRhSb2", "space_group": "P4/nmm", "property": "electric field gradients and quadrupole couplings", "method": {"name": "r²SCAN", "program": "our DFT code", "known_error": "In our tests on 74 crystals, 83 quadrupole couplings of various elements lay typically 10% from the measured ones, and within 25% four times in five, though small ones can be far off."}, "notes": ["The gradients are for atoms at rest. Vzz is the tensor's principal value of largest size. A coupling is the size of eQVzz/h, for the isotope's tabulated quadrupole moment Q (Stone, IAEA, INDC(NDS)-0833, 2021). A site's number counts its element's sites in the structure's order.", "Spin–orbit coupling is left out, which can move the gradients at and beside Sb. In our tests it moved some heavy elements' by next to nothing, and Bi's in Bi₂Se₃ by over half.", "The gradient at Ni is less sure than the known error says. In our repeats of gradients over 0.3 × 10²¹ V/m² that passed our other checks, our DFT code's and VASP's sizes differed by over a quarter at 17 of 48 sites of Ni and 12 of 44 of Ir, against 4% of all others."], "caution": "Some of these results are doubtful; see the notes after them.", "values": {"sites": {"Sr": {"Vzz_1e21_V_per_m2": 1.7, "asymmetry": 0.0, "isotope": "87Sr", "quadrupole_coupling_size_MHz": 12.6, "highest_NQR_line_MHz": 2.09}, "Ni": {"Vzz_1e21_V_per_m2": -0.54, "asymmetry": 0.0, "isotope": "61Ni", "quadrupole_coupling_size_MHz": 2.11, "highest_NQR_line_MHz": 1.05}, "Rh": {"Vzz_1e21_V_per_m2": -4.02, "asymmetry": 0.0}, "Sb1": {"Vzz_1e21_V_per_m2": -18.5, "asymmetry": 0.0, "Vzz_axis": "along c", "isotope": "121Sb", "quadrupole_coupling_size_MHz": 242, "highest_NQR_line_MHz": 72.7}, "Sb2": {"Vzz_1e21_V_per_m2": 2.9, "asymmetry": 0.0, "Vzz_axis": "along c (towards a neighbouring Rh)", "isotope": "121Sb", "quadrupole_coupling_size_MHz": 38.0, "highest_NQR_line_MHz": 11.4}}}, "structure": {"origin_choice": 2, "cell": {"a": 4.566, "c": 10.343}, "sites": [["Sr", "2c", 0.25, 0.25, 0.2413], ["Ni", "2a", 0.75, 0.25, 0], ["Rh", "2c", 0.25, 0.25, 0.625], ["Sb", "2b", 0.75, 0.25, 0.5], ["Sb", "2c", 0.25, 0.25, 0.8827]], "relaxed_in": "r²SCAN", "starting_structure": "a calculated one from the Open Quantum Materials Database"}, "ground_state": {"method": "r²SCAN", "program": "our DFT code", "energy_above_hull_meV_per_atom": 21, "magnetic_order": "none"}, "notes_on_the_results": {"notes": ["By Löwdin's projections, Sb1's p orbital along the axis of Vzz holds 1.25 electrons, and the two across it 1.02 each on average; Sb2's p orbital along the axis of Vzz holds 1.19 electrons, and the two across it 1.25 each on average. These counts move charge from anions to cations, so they compare only between sites with like neighbours, and to about 0.03 electron. In our tests such counts followed large changes of a gradient, but not always those of about 10%.", "At Sr, Ni and Rh, a coarser mesh of k-points may change the gradient by up to a quarter, or by 0.04 × 10²¹ V/m² where it is small.", "The remaining notes are on the crystal's structure and ground state.", "The crystal lies 21 meV per atom above another structure of this formula, one from OQMD in space group P4/nmm too but with its atoms arranged differently."]}, "run_times": {"this_property": ["Our DFT code, r²SCAN single point with electric field gradients (10 atoms, 1,800 k-points): 23 s on 16 vCPUs (Intel Xeon).", "Our DFT code, r²SCAN single point with electric field gradients (10 atoms, 864 k-points): 70 s on 4 vCPUs (Intel Xeon).", "Our DFT code, r²SCAN single point (10 atoms, 432 k-points): 61 s on 4 vCPUs (Intel Xeon).", "Together these used 15 vCPU-minutes."]}}